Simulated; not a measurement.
{"formula": "NaLi2HfF8", "space_group": "I-4", "property": "relaxed structure and formation energy", "method": {"name": "r²SCAN", "program": "dft", "known_error": "On oxides and halides in our tests, it missed measured formation enthalpies by 0.07 eV per atom and volumes by 1% on average. Its competing phases and elements may have used any of our builds. Put on one zero, their energies agreed within 0.13 meV per atom in nine of ten, but about one magnetic run in fifty ended in another state."}, "notes": ["A learned potential took the relaxation's first steps, and DFT finished it. No distortion of lower symmetry was looked for, except any that an order of spins or orbitals brings, so the crystal may be unstable against one.", "The values with spin–orbit coupling rest on a further run, with no atom moved and the spins started along c. All the others leave it out.", "The hull is built from a list of measured and predicted phases of these elements, in the same method. Most of those were relaxed by a learned potential and then loosely by DFT, which in a few left the potential's cell as it was.", "In our tests the cohesive energies of 22 transition metals missed by 0.4 eV per atom on average, and a compound carries its elements' errors in proportion.", "The states at the Fermi level are averaged over about 0.1 eV.", "A label such as Li1 counts that element's sites, in the structure's order.", "The formation energy is relative to bcc Na, bcc Li, hcp Hf and F₂ molecules.", "Our list of phases has no other structure of this formula, so none was compared.", "r²SCAN can give a metal moments that are too large, or that the real one lacks, and can choose the wrong order."], "caution": "Some of these results are doubtful; see the notes after them.", "structure": {"cell": {"a": 5.147, "c": 10.354}, "sites": [["Na", "2a", 0, 0, 0], ["Li", "2b", 0, 0, 0.5], ["Li", "2c", 0, 0.5, 0.25], ["Hf", "2d", 0, 0.5, 0.75], ["F", "8g", 0.1369, 0.2951, 0.5849], ["F", "8g", 0.1873, 0.7848, 0.1872]], "relaxed_in": "r²SCAN", "before_relaxation": {"source": "a calculated one from the Alexandria database", "space_group": "I-4", "cell": {"a": 5.238, "c": 10.542}, "sites": [["Na", "2a", 0, 0, 0], ["Li", "2b", 0, 0, 0.5], ["Li", "2c", 0, 0.5, 0.25], ["Hf", "2d", 0, 0.5, 0.75], ["F", "8g", 0.1351, 0.2982, 0.5864], ["F", "8g", 0.1927, 0.7856, 0.1887]]}}, "values": {"formation_energy_eV_per_atom": -3.243, "energy_above_hull_meV_per_atom": 58, "cohesive_energy_eV_per_atom": 4.71, "band_gap_eV": 0.0, "states_at_fermi_level_per_eV_per_atom": 0.64, "unenhanced_sommerfeld_coefficient_mJ_per_K2_per_mol_of_atoms": 1.51, "density_g_per_cm3": 4.45, "volume_Å3_per_atom": 11.43, "magnetic_order": "ferromagnetic", "kind_of_order_is_decided_in_this_method": false, "net_moment_μB_per_formula_unit": 1.0, "formation_energy_with_spin_orbit_eV_per_atom": -3.241, "band_gap_with_spin_orbit_eV": 0.0, "states_at_fermi_level_with_spin_orbit_per_eV_per_atom": 0.64, "dimensions_of_bonding": 3, "is_polar": false, "nearest_neighbours_Å": {"Li–F": 1.87, "Hf–F": 2.06, "Na–F": 2.32}, "neighbours": {"Na": "8 F (4 at 2.32 and 4 at 2.43 Å) [NaF₈ triangular dodecahedron]", "Li1": "4 F at 1.89 Å [LiF₄ tetrahedron, angles 102 to 125°]", "Li2": "4 F at 1.87 Å [LiF₄, with angles of 97 and 139°]", "Hf": "8 F (4 at 2.06 and 4 at 2.13 Å) [HfF₈ triangular dodecahedron]", "F1": "1 Li at 1.89 Å, 1 Hf at 2.13 Å and 1 Na at 2.32 Å", "F2": "1 Li at 1.87 Å, 1 Hf at 2.06 Å and 1 Na at 2.43 Å"}, "shortest_distances_of_other_pairs_Å": {"Na–Li": 3.64, "Li–Hf": 3.64, "Na–Hf": 3.65, "Li–Li": 3.65}, "lowest_mixture_of_other_formulas": [{"formula": "Li4HfF8", "space_group": "Pnma", "share_of_atoms": 0.433, "formation_energy_eV_per_atom": -3.551, "structure_is_by_analogy": true}, {"formula": "Na5Hf2F13", "space_group": "C2/m", "share_of_atoms": 0.333, "formation_energy_eV_per_atom": -3.606, "structure_is_from": "the Materials Project"}, {"formula": "Li2HfF6", "space_group": "P-31m", "share_of_atoms": 0.15, "formation_energy_eV_per_atom": -3.712}, {"formula": "F2", "space_group": "C2/c", "share_of_atoms": 0.083, "formation_energy_eV_per_atom": -0.048, "structure_is_from": "the Materials Project"}], "energy_above_that_mixture_meV_per_atom": 58}, "notes_on_the_results": {"notes": ["Through its 8 F, Na shares edges with 4 Hf, and corners with 8 Li. Through its 4 F, each Li shares corners with 4 Na and 4 Hf. Through its 8 F, Hf shares edges with 4 Na, and corners with 8 Li.", "The magnetic order is undecided, since a rougher run with opposed spins, which are slight within the atomic spheres, ended near or below parallel spins and wasn't followed up.", "Its Fermi level lies about 0.1 eV below a gap of about 7.8 eV, with 1 hole between them for every 12 atoms. The crystal's carriers and moments are those of holes in its anions' p bands. A functional without exact exchange spreads such holes too far, and so can a hybrid on the same symmetric structure. A real crystal would probably trap them, on single anions or in bonds between two, and not be a magnetic metal."]}, "run_times": {"relaxation_and_ground_state": ["The learned potential PET-MAD, first guess at the structure, which DFT may not use (12 atoms): 10 s on 4 vCPUs (AMD EPYC).", "r²SCAN single point, 4 runs (12 atoms): from 13 s (200 k-points, light settings) to 44 s (256 k-points, spin-polarised, light settings) on 4 vCPUs (Intel Xeon), summing to 98 s.", "r²SCAN single point, 9 runs (spin-polarised): from 8 s (24 atoms, 100 k-points, light settings) to 38 s (24 atoms, 128 k-points, light settings) on 16 vCPUs, summing to 3.0 min.", "r²SCAN relaxation, 2 runs (spin-polarised): 22 s (12 atoms, 300 k-points, 6 steps) and 42 s (24 atoms, 392 k-points, 5 steps) on 16 vCPUs (Intel Xeon).", "r²SCAN single point with band energies, 2 runs (12 atoms, 784 k-points, spin-polarised): 23 s (bands at 25 k-points) and 24 s (bands at 231 k-points) on 16 vCPUs.", "r²SCAN single point with density of states (12 atoms, 128 k-points, 1,024-point k-mesh for the density of states, spin-polarised): 21 s on 16 vCPUs (Intel Xeon).", "r²SCAN+SOC single point with density of states (12 atoms, 128 k-points, 1,024-point k-mesh for the density of states): 40 s on 16 vCPUs (Intel Xeon).", "Together these used 1.7 vCPU-hours."]}}